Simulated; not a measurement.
{"formula": "C4H7N8NaO3", "space_group": "P-1", "property": "surface energy and band edges", "of": {"face": "(0 0 1)", "termination": "O, with NaH at 0.45 Å beneath it as cut"}, "method": {"name": "r²SCAN+rVV10 on a slab, with HSE06 for the band edges that are marked so", "program": "dft", "known_error": "In our tests on ten faces, ionisation energies were on average 0.4 eV off in HSE06 and 0.8 in r²SCAN, and up to 1.1 and 1.7 too low (MgO), and seven faces' affinities 0.3 and 0.4 eV off on average, and up to 0.9 and 1.2; the surface energy is untested."}, "notes": ["Layers, chains or molecules can stay where the learned potential left them, with forces under the limit, so the outer atoms' moves are unsure.", "The cut breaks 4.4 Na–N (2.51 Å), 4.4 Na–O (2.41 Å) and 4.4 O–H (0.98 Å) bonds per nm², for the two new faces together.", "The slab is bare and stoichiometric. A learned potential (PET-OMat) chose its cut and starting positions, from which r²SCAN+rVV10 relaxed it, with its middle held. A reconstruction may have been missed.", "The remaining notes are on the crystal's structure and ground state.", "The gap in r²SCAN+rVV10 is typically 20 to 30% too narrow, by our tests."], "caution": "Some of these results are doubtful; see the notes after them.", "structure": {"cell": {"a": 6.288, "b": 7.208, "c": 10.419, "alpha": 109.17, "beta": 101.6, "gamma": 94.66}, "sites": [["Na", "2i", 0.0627, 0.1878, 0.438], ["C", "2i", 0.1807, 0.7347, 0.8356], ["C", "2i", 0.1904, 0.9535, 0.8798], ["C", "2i", 0.2152, 0.6046, 0.9089], ["C", "2i", 0.2837, 0.6306, 0.055], ["O", "2i", 0.1288, 0.0288, 0.7886], ["O", "2i", 0.2497, 0.9505, 0.5161], ["O", "2i", 0.3859, 0.2798, 0.3811], ["N", "2i", 0.1106, 0.4353, 0.681], ["N", "2i", 0.1176, 0.6225, 0.6969], ["N", "2i", 0.168, 0.4224, 0.8081], ["N", "2i", 0.2625, 0.0605, 0.0144], ["N", "2i", 0.2888, 0.4797, 0.1035], ["N", "2i", 0.3512, 0.805, 0.1599], ["N", "2i", 0.3607, 0.5642, 0.241], ["N", "2i", 0.398, 0.759, 0.2747], ["H", "2i", 0.1654, 0.2811, 0.8162], ["H", "2i", 0.2648, 0.2114, 0.0447], ["H", "2i", 0.3096, 0.892, 0.4347], ["H", "2i", 0.3091, -0.0032, 0.0881], ["H", "2i", 0.3938, 0.391, 0.3472], ["H", "2i", 0.3689, 0.0471, 0.5878], ["H", "2i", 0.5355, 0.2569, 0.4044]], "relaxed_in": "r²SCAN+rVV10", "starting_structure": "a measured one from the Crystallography Open Database", "slab": {"atoms": 138, "thickness_A": 28.6, "surface_cell": {"a": 6.29, "b": 7.21, "gamma": 94.7}}}, "values": {"surface_energy_J_per_m2": 0.3, "ionisation_energy_eV": 6.88, "electron_affinity_eV": 3.08, "ionisation_energy_hse06_eV": 7.27, "electron_affinity_hse06_eV": 2.66, "gap_at_face_eV": 3.79, "tensile_surface_stress_averaged_over_directions_N_per_m": 0.1, "outer_atoms_move_out_from_slab_middle_A": {"O": -0.06}}, "ground_state": {"method": "r²SCAN+rVV10", "program": "dft", "energy_above_hull_meV_per_atom": 183, "magnetic_order": "none"}, "notes_on_the_results": {"notes": ["Relaxing forms new O–H bonds of 0.97 Å in place of severed ones.", "It moves H atoms by up to 2.9 Å, so the values are of a face that has rearranged, and may no longer end as it was cut.", "The remaining notes are on the crystal's structure and ground state.", "The crystal's relaxation moved far from the starting structure.", "Its volume ends 9% smaller and its cell's a ends 7% shorter than in the measured structure from which it began. The calculation leaves out thermal and zero-point expansion."]}, "run_times": {"this_property": ["The learned potential PET-OMat, first guess at the structure, which DFT may not use (46 atoms): 32 s on 4 vCPUs (Intel Xeon).", "The learned potential PET-OMat, screening and relaxations of candidate slabs, 4 runs: from 5.3 min (at most 128 atoms, 1 face) to 18 min (at most 200 atoms, 10 faces) on 16 vCPUs, summing to 43 min.", "r²SCAN+rVV10 relaxation in a fixed cell, 6 runs (cell with vacuum): from 37 s (92 atoms, 6 k-points, 11 steps) to 76 s (92 atoms, 6 k-points, 14 steps) on 16 vCPUs (AMD EPYC), summing to 5.7 min.", "r²SCAN+rVV10 single point, 12 runs: from 7 s (46 atoms, 24 k-points) to 37 s (138 atoms, 12 k-points, cell with vacuum) on 16 vCPUs, summing to 3.7 min.", "r²SCAN+rVV10 single point with band energies, 5 runs: from 6 s (46 atoms, 12 k-points, bands at 1 k-point) to 60 s (138 atoms, 6 k-points, bands at 17 k-points, cell with vacuum) on 16 vCPUs, summing to 3.1 min.", "HSE06 single point with band energies (46 atoms, 12 k-points, bands at 1 k-point): 18 s on 16 vCPUs (AMD EPYC).", "HSE06 single point, 3 runs (92 atoms, 4 k-points, cell with vacuum): 42 to 67 s each on 16 vCPUs (AMD EPYC), summing to 2.6 min.", "Together these used 16 vCPU-hours.", "These runs were for 3 cuts of its faces together."]}}